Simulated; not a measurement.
{"title": "SiHCl(g) → SiHCl*, at a bare Si atom at a step's edge on otherwise H-covered 4H-SiC(000-1) with bilayer steps", "sort": "addition to dangling bonds", "process": "epitaxy on 4H-SiC from the vapour, or its doping, pretreatment or contamination", "equation": "SiHCl(g) → SiHCl*", "surface": "H-covered 4H-SiC(000-1) with bilayer steps: the face that ends in C, with a strip of the top bilayer, four zigzag chains wide, that runs along ⟨11-20⟩ and repeats every eight. The slab is two atomic layers thinner between the strips. The site is at the edge that ends in atoms with one dangling bond each. At the other edge, a top atom of Si is bonded to the lower terrace, and one of C bears two H. The terraces are far narrower than an off-axis wafer's, and only one of the polytype's two sorts of bilayer is on top. Each dangling bond bears H, except at the reacting site. The site is two neighbouring atoms of a step's edge (Si and Si), of which the first bears nothing and the second H. The step takes place at the first of those two atoms. What it costs to uncover a site isn't counted. In the equation, * marks a group on the surface.", "molecules": ["chlorosilylene"], "series": [{"series": "addition to dangling bonds, as the face changes (reaction: SiHCl(g) → SiHCl*; crystal: 4H-SiC; cover of the other sites: H; other atom's group: H)", "what_changes": "the face", "here": "(000-1) with bilayer steps, at a bare Si atom at a step's edge"}, {"series": "addition to dangling bonds, as the reaction changes (crystal: 4H-SiC; face: (000-1) with bilayer steps; cover of the other sites: H; other atom's group: H; at a bare Si atom at a step's edge)", "what_changes": "the reaction", "here": "SiHCl(g) → SiHCl*"}], "method": {"slab": "The slab has 6 atomic layers, and was built at the bulk's r²SCAN+rVV10 lattice constants. Its lowest two layers are held, as is the underside's ending of H. The top's reconstruction and cover were chosen, and weren't tested against others. For this record DFT relaxed all but the 96 held atoms of the slab's 231 (Si₈₀C₈₀H₇₁), in a periodic cell of 12.30 by 21.30 Å at 90° (2.62 nm²) that is 25 Å high.", "dft": "Plane-wave PAW DFT in our DFT code, with a cutoff of 510 eV (around which the plane waves fade out), the single k-point (0.25, 0.25), Gaussian smearing of 0.02 eV and a dipole correction. Each gas is one molecule in a box, at the same cutoff. Structures were converged on r²SCAN+rVV10's own forces, to 0.03 eV/Å unless a doubt says otherwise, by our optimiser, in which a learned potential only chooses the next point. Each energy is then a single point with a search for lower electronic states, magnetic ones included. The values in HSE06-D3(BJ), rev-vdW-DF2, RPBE and ωB97M-V are such single points on r²SCAN+rVV10's structures, and not those methods' own minima or saddles. RPBE has no dispersion term, so can put a state that dispersion binds, as it does a large adsorbed molecule, far too high.", "search": "Paths were searched with the potential PET-MAD (PET-MAD-S 1.6, learned from r²SCAN without spin), with D3(BJ) added. From 1 choice of reacting atoms it relaxed 80 poses with the bonds half made, tried to climb from 16 of them to saddles, and drove the bonds from 10 other starts, and found 10 paths, repeats included. One of the lowest paths was then tried in DFT. A lower path, or another reaction altogether, may exist. Any barrier between the gas and the path's start wasn't searched for in DFT.", "clusters": "A value “on a cluster” is the slab's in ωB97M-V, plus the named method's less ωB97M-V's on C3H10ClSi2, which is cut from each structure around the reacting atoms, with H on its 7 cut bonds. A gas is its own cluster. Those runs are our DFT code's, all-electron and scalar-relativistic, with the functionals in x2c-TZVPPall with added diffuse functions, and with no counterpoise correction. CCSD(T) is on restricted Hartree–Fock orbitals, with a frozen core and frozen natural orbitals, in x2c-TZVPPall, and MP2 adds the step to x2c-QZVPPall with diffuse functions, without extrapolating. Whatever the cluster leaves out, such as most of a molecule's binding by dispersion, stays the hybrid's. As a test of the cut, the change from r²SCAN+rVV10 to ωB97M-V in the reaction energy differs by 0.08 eV between cluster and slab, or 3% of that value.", "zero_point_terms": "They are harmonic, from the vibrations of 9 atoms at and around the reacting bonds, with all the others held. Each is for r²SCAN+rVV10's own states, and needn't suit a method whose value is between others."}, "known_errors": ["This sort of step missed our check against measurements. Against the measured activation energy of acetylene's sticking on Si(001), with zero-point terms added and the lowest of our mechanisms, r²SCAN+rVV10 was 0.50 eV too low (311% of its size). On the same structures the error was 0.48 eV (302%) in HSE06-D3(BJ), 0.41 eV (255%) in rev-vdW-DF2, 0.01 eV (6%) in RPBE. An apparent activation energy of sticking is only a rough measure of the saddle's energy from the gas.", "In 94 random steps of this kind, a second search with two to four times the tries found a path more than 0.1 eV lower, or one with no barrier, in 6, where barriers averaged 1.0 eV. Six slower ones hadn't ended, and neither search can find a mechanism that wasn't among its routes.", "On our structures, mostly of non-metals, VASP's single points repeated 133 of r²SCAN+rVV10's barriers to 0.008 eV on average (1% of their mean size), and 159 reaction energies to 0.012 eV (1%). A finer k-mesh moved such values by under 0.01 eV on average (under 1%), and by 0.17 eV at most.", "Energies are electronic ones, extrapolated to no smearing, with no zero-point, thermal or entropy terms and no spin–orbit coupling. They hold for this slab and coverage, and the slab's size wasn't varied for this case."], "reacting_bonds": {"site_and_mechanism": "one Si atom bonds to the bare site", "bonds_to_form": ["Si232–Si19"]}, "outcome": "No barrier was found along this path. DFT followed it downhill to the reacted state. It starts 0.32 eV below the reactants apart, with the gas's nearest atom 2.9 Å from one of the surface's.", "values": [{"quantity": "barrier from the path's start to its end", "definition": "No saddle was found, in r²SCAN+rVV10. The other methods didn't test that.", "eV": {"r²SCAN+rVV10": 0.0}}, {"quantity": "reaction energy", "definition": "The energy of the path's end less that of the reactants apart. It's negative where the step releases energy. The product is the minimum in which this path ends, and may not be the lowest.", "eV": {"r²SCAN+rVV10": -2.38, "CCSD(T) on a cluster": -2.21, "HSE06-D3(BJ)": -2.6, "rev-vdW-DF2": -2.12, "RPBE": -1.55, "ωB97M-V": -2.17}, "agreement": "The slab's 4 methods with dispersion agree on the sign, and span 0.48 eV, or 20% of r²SCAN+rVV10's value. RPBE, without dispersion, has the same sign as r²SCAN+rVV10.", "zero_point_term_to_add_eV": {"r²SCAN+rVV10": 0.08}}], "states": {"about": "All of these are r²SCAN+rVV10's, unless a key names another method. An atom's number is its place in the cell, and a bonded neighbour is any atom within about 1.3 times the sum of the covalent radii, which at a saddle can be a mere contact. Energies count from the surface before the step, with any arriving gas far away. Stiff vibrations are the harmonic ones above 1300 cm⁻¹, of the atoms around the reacting bonds alone. Atoms' moments are Hirshfeld's. A slab's gap and edges are those of the whole thin slab at its k-points, surface states and underside included, so they aren't the material's own. Those points omit Γ, so they can overstate even the slab's gap, and serve only to compare states. Where a molecule has no bound empty level, its LUMO is a state of its box. The dipole is the whole cell's, and is positive where its positive end is on top.", "in_order": [{"state": "the surface before the step", "is": "a minimum", "stiff_vibrations_per_cm": [3015, 3015], "bonded_neighbours_Å": {"Si19": "C2 1.87, C3 1.87, C47 1.88"}, "bader_charges_e": {"Si19": 2.14}, "moments_muB": {"cell": 1.0, "Si19": 0.58}, "gap_eV": {"r²SCAN+rVV10": 1.86, "HSE06-D3(BJ)": 2.3}, "band_edges_from_the_vacuum_eV": {"r²SCAN+rVV10": {"highest_filled": -3.76, "lowest_empty": -1.9}, "HSE06-D3(BJ)": {"highest_filled": -4.06, "lowest_empty": -1.76}}, "dipole_e_Å": 2.49}, {"state": "the arriving gas", "is": "a molecule of SiHCl", "stiff_vibrations_per_cm": [2000], "bonded_neighbours_Å": {"Si232": "H234 1.53, Cl233 2.08"}, "bader_charges_e": {"Si232": 1.45}, "homo_lumo_gap_eV": {"r²SCAN+rVV10": 2.43, "HSE06-D3(BJ)": 3.25}}, {"state": "the path's start", "is": "no minimum, but the point from which DFT's free relaxation began, as the potential's search placed it", "energy_eV": -0.32, "lengths_Å": {"Si232–Si19": 3.98}}, {"state": "the path's end", "is": "a minimum", "energy_eV": -2.38, "lengths_Å": {"Si232–Si19": 2.39}, "stiff_vibrations_per_cm": [2126, 3009, 3009], "bonded_neighbours_Å": {"Si19": "C3 1.87, C2 1.87, C47 1.89, Si232 2.39", "Si232": "H234 1.50, Cl233 2.09, Si19 2.39"}, "bader_charges_e": {"Si19": 2.4, "Si232": 1.16, "sum over the atoms from the gas": -0.31}, "moments_muB": {"cell": 1.0, "Si232": 0.62}, "gap_eV": {"r²SCAN+rVV10": 1.84, "HSE06-D3(BJ)": 2.27}, "dipole_e_Å": 2.26}]}, "structures": {"about": "Positions in Å of the reacting groups and the atoms that hold them, with the vacuum along +z. The slab is periodic in its plane, so two bonded atoms may be printed a cell apart. The minima and saddles are r²SCAN+rVV10's.", "the path's start": "C2 4.60 9.73 13.14; C3 7.70 9.74 13.13; Si19 6.15 8.91 12.52; C47 6.15 8.87 10.65; Si232 5.95 7.44 16.21; Cl233 7.14 6.38 17.58; H234 6.49 8.81 16.65", "the path's end": "C2 4.60 9.75 13.13; C3 7.70 9.74 13.13; Si19 6.15 8.87 12.54; C47 6.15 8.86 10.65; Si232 5.82 6.89 13.82; Cl233 7.38 5.56 14.25; H234 5.39 7.37 15.17"}, "run_times": ["relaxations with the learned potential PET-MAD and D3(BJ) (231 atoms): 40 s on 8 vCPUs (Intel Xeon).", "search for the step's paths with the learned potential PET-MAD and D3(BJ) (234 atoms): 940 s on 16 vCPUs (Intel Xeon).", "r²SCAN+rVV10 relaxation in our DFT code, with the learned potential PET-MAD choosing the steps (231 atoms): 286 s on 16 vCPUs (AMD EPYC).", "r²SCAN+rVV10 single point in our DFT code, with a search for lower electronic states, 3 runs (231 to 234 atoms): 204 to 428 s each on 16 vCPUs (AMD EPYC).", "r²SCAN+rVV10 relaxation of a molecule in our DFT code, with the learned potential PET-MAD choosing the steps (3 atoms): 22 s on 8 vCPUs (Intel Xeon).", "r²SCAN+rVV10 single point of a molecule in our DFT code, with a search for lower electronic states (3 atoms): 26 s on 8 vCPUs (AMD EPYC).", "r²SCAN+rVV10 search for saddles and their ends in our DFT code, with the learned potential PET-MAD choosing the steps (234 atoms): 666 s on 16 vCPUs (AMD EPYC).", "rev-vdW-DF2 single point of a molecule in our DFT code, with a search for lower electronic states (3 atoms): 26 s on 8 vCPUs (AMD EPYC).", "RPBE single point of a molecule in our DFT code, with a search for lower electronic states (3 atoms): 14 s on 8 vCPUs (AMD EPYC).", "HSE06-D3(BJ) single point of a molecule in our DFT code, with a search for lower electronic states (3 atoms): 21 s on 8 vCPUs (AMD EPYC).", "ωB97M-V single point of a molecule in our DFT code, with a search for lower electronic states (3 atoms): 48 s on 8 vCPUs (AMD EPYC).", "rev-vdW-DF2 single point in our DFT code, with a search for lower electronic states, 2 runs (231 to 234 atoms): 147 to 199 s each on 16 vCPUs (AMD EPYC).", "RPBE single point in our DFT code, with a search for lower electronic states, 2 runs (231 to 234 atoms): 104 to 208 s each on 16 vCPUs (AMD EPYC).", "HSE06-D3(BJ) single point in our DFT code, with a search for lower electronic states, 2 runs (231 to 234 atoms): 23 to 25 s each on one H200.", "ωB97M-V single point in our DFT code, with a search for lower electronic states, 2 runs (231 to 234 atoms): 92 to 111 s each on one H200.", "r²SCAN+rVV10 force constants by finite differences in our DFT code, 2 runs (231 to 234 atoms): 1,066 to 2,492 s each on 16 vCPUs (AMD EPYC).", "r²SCAN+rVV10 force constants by finite differences in our DFT code (3 atoms): 46 s on 8 vCPUs (AMD EPYC).", "single points of a molecule or a capped cluster in HSE06-D3(BJ), ωB97M-V, r²SCAN+rVV10, in a triple-zeta basis, in our DFT code, 3 runs (3 to 16 atoms): 5 to 18 s each on 8 vCPUs (AMD EPYC, Intel Xeon).", "CCSD(T) of a molecule or a capped cluster in a triple-zeta basis, with MP2 in a quadruple-zeta one, in our DFT code, 2 runs (3 to 13 atoms): 7 to 142 s each on 8 vCPUs (AMD EPYC).", "CCSD(T) of a molecule or a capped cluster in a triple-zeta basis, with MP2 in a quadruple-zeta one, in our DFT code (16 atoms): 117 s on 16 vCPUs (Intel Xeon)."]}